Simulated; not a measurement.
{"formula": "Pu4PI5", "space_group": "C2/m", "property": "orbital make-up of the electronic states", "method": {"name": "r²SCAN+U (U = 1 eV on Pu), with Löwdin's projections of the states", "program": "dft", "known_error": "We haven't tested it with a U on an f shell, and without a U another choice of orbitals often changes a share by 10 to 60% of itself, and typically moves a centre by 0.1 eV, or by 0.3 for an early metal's d and 0.7 for a metal's p."}, "notes": ["The DFT code projects the states on free atoms' orbitals, made orthogonal by Löwdin's method, and our own script averages over energy, so counts and shares are approximate.", "A shell's centre is the mean energy of the middle 80% of its filled states, over all its element's atoms, and its marks are the means around their 10% and 90% points. Its count includes its share of the bonds, so a formally empty shell has one too.", "Energies are from the Fermi level, and states are counted down to −12 eV, or −17 for Pu 6d, P 3p and I 5p. A shell may have gaps between its marks, so its centre is a mean and needn't be a level. Weight in a distant band can pull a mark far out, and the centre too.", "The U lowers the filled states of the shell that it acts on and raises the empty ones, so these figures depend on its size.", "In reality the 5f states of Pu are much changed by spin–orbit coupling and by correlation, which are left out, so their figures are only a rough guide.", "Densities of states are of both spins, and are converged to about 5%, except beside narrow peaks and in dips. Those at the Fermi level are averaged over about 0.1 eV, so beside a steep edge they take in its tail.", "The rest of the states lies in shells that aren't named, such as most elements' outer s, or in no orbital, as between the atoms. Most metals' empty p shells aren't projected on, so their neighbours' counts and shares take in part of that weight.", "The d shell of Pu is wide enough to take in part of the neighbours' states, so its weight in the filled states and at the Fermi level can be too high.", "These states are calculated without spin–orbit coupling, which would split I 5p.", "The remaining notes are on the crystal's structure and ground state.", "The ground state's moments on plutonium are the spins alone, without the orbital moments that spin–orbit coupling brings. The real moments on plutonium, and their order, may be quite different, and in many such metals they vanish.", "r²SCAN+U can choose the wrong magnetic order, or give one to a crystal that really has none."], "caution": "The crystal's structure or ground state is in some doubt; see the notes after the results.", "values": {"filled_shells": {"Pu 6d": {"electrons_per_atom": 1.9, "centre_eV": null, "lower_mark_eV": null, "upper_mark_eV": -0.7}, "Pu 5f": {"electrons_per_atom": 5.7, "centre_eV": -1.12, "lower_mark_eV": -2.1, "upper_mark_eV": -0.3}, "P 3p": {"electrons_per_atom": 3.6, "centre_eV": -3.0, "lower_mark_eV": -3.9, "upper_mark_eV": -2.5}, "I 5p": {"electrons_per_atom": 5.1, "centre_eV": -4.37, "lower_mark_eV": -5.4, "upper_mark_eV": -3.5}}, "states_at_the_fermi_level_per_eV_per_atom": 0.87, "mean_states_per_eV_per_atom_in_ranges_from_the_fermi_level": {"−1.5 to 0 eV": 1.27, "−0.3 to 0 eV": 0.74, "0 to 0.3 eV": 0.46, "0 to 1.5 eV": 0.63}, "shares_at_the_fermi_level_percent": {"Pu 5f": 83, "Pu 6d": 13, "I 5p": 3, "P 3p": 1, "the rest": 1}, "states_at_the_fermi_level_per_eV_per_atom_of_its_element": {"Pu 6d": 0.28, "Pu 5f": 1.81, "P 3p": 0.065, "I 5p": 0.049}}, "structure": {"cell": {"a": 19.465, "b": 4.345, "c": 8.908, "beta": 103.02}, "sites": [["Pu", "4i", 0.1507, 0, 0.074], ["Pu", "4i", 0.4998, 0, 0.2143], ["P", "2a", 0, 0, 0], ["I", "2c", 0, 0, 0.5], ["I", "4i", 0.3288, 0, 0.182], ["I", "4i", 0.3328, 0, 0.6574]], "relaxed_in": "r²SCAN+U (U = 1 eV on Pu)", "starting_structure": "a calculated one from the Alexandria database"}, "ground_state": {"method": "r²SCAN+U", "program": "dft", "energy_above_hull_meV_per_atom": 0, "magnetic_order": "antiferromagnetic"}, "notes_on_the_results": {"notes": ["Part of Pu 6d lies far down, among the s bands, which pull its lower mark down to −12.8 eV, and can pull its centre too, which comes out at −4.37 eV, so neither is given as a value.", "Within 1.5 eV of the Fermi level the density of states, per eV and atom and averaged over about 0.1 eV, is highest (2.61) at −1.20 eV. It stays above half of that from −1.38 to −0.93 eV. Within 1.5 eV of the Fermi level it is lowest (0.29) at +0.20 eV.", "The remaining notes are on the crystal's structure and ground state.", "By learned potentials' estimate, a mixture with Pu₃PI₃ (structure by analogy, space group I4_132), which is not calculated here, lies about 6 meV per atom below the lowest calculated mixture of competing phases. That is too little for an estimate to count, so the energy above the hull may be too low. The estimate rests on a structure that a learned potential relaxed, and DFT didn't.", "The lowest calculated mixture of competing phases rests on the fitted energy of Pu, with which that metal's compounds can be off by 1 eV for each of its atoms. Alloys and other metal-rich compounds of Pu are left out in r²SCAN+U, and one of them might lower the mixture.", "The electrons with a U may settle in several states, and this is the lowest that a search found in this cell.", "The crystal comes out as a metal with its U, which suits insulators: a U favours moments, and an order of charges or orbitals that would open a gap can be missed.", "Spin–orbit coupling takes the ground state's density of states at the Fermi level from 0.87 to 1.06 per eV per atom. So large a change may come from a sharp peak, and is then unreliable."]}, "run_times": {"this_property": ["r²SCAN+U single point with density of states (20 atoms, 243 k-points, 1,024-point k-mesh for the density of states, spin-polarised): 17 min on 32 vCPUs (Intel Xeon)."]}}